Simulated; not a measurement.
{"formula": "SrTa4O11", "space_group": "P6_322", "property": "core-level binding energy in X-ray photoemission", "of": {"line": "Ta 4f7/2"}, "method": {"name": "HSE06 without the valence electrons' spin–orbit coupling, with a core electron taken out of one atom in a supercell of 96 atoms, and the valence electrons relaxed (ΔSCF)", "program": "dft", "known_error": "In our tests without moments, this calculation in HSE06 put 15 measured lines of elements past Ti too low by 0.4 to 2.8 eV, so only differences between one element's crystals should be set against measurements."}, "notes": ["The hole leaves the supercell charged. The DFT code adds 0.40 eV for its periodic images, with the electrons' permittivity of 4.7 to 5.0 that it gives in r²SCAN.", "Counted from the valence band's top, an energy tells as much of that top as of the atom's charge, and a spectrum that is counted from the Fermi level would lie higher.", "By the DFT code's own estimate, its PAW data for the atom with the hole could move these energies by up to 0.25 eV.", "The sites of Ta are numbered as the structure lists them, and a value without a site is the mean over its atoms.", "The energies are the calculation's own, with no measured line to set their scale. In the supercell, the DFT code's search for a lower state of the electrons was off. Satellites, vibrations and surfaces are left out.", "The remaining notes are on the crystal's structure and ground state.", "In a wide-gap oxide of Ti, V, Nb, Ta, Mo or W, the gap in r²SCAN is typically 0 to 15% below the measured edge of absorption, by our tests.", "With spin–orbit coupling a gap in r²SCAN is usually too narrow, so it needn't be nearer the real one than the gap without."], "values": {"binding_energy_from_the_valence_band_top_eV": 22.7, "binding_energy_from_the_valence_band_top_by_site_eV": {"Ta1": 22.56, "Ta2": 22.74}, "counted_from": "the valence band's top"}, "structure": {"cell": {"a": 6.263, "c": 12.356}, "sites": [["Sr", "2c", "1/3", "2/3", 0.25], ["Ta", "2d", "1/3", "2/3", 0.75], ["Ta", "6g", 0.6433, 0, 0], ["O", "4f", "1/3", "2/3", 0.0342], ["O", "6g", 0.2448, 0, 0], ["O", "12i", 0.0624, 0.4343, 0.6542]], "relaxed_in": "r²SCAN", "starting_structure": "a measured one from the Crystallography Open Database"}, "ground_state": {"method": "r²SCAN", "program": "dft", "energy_above_hull_meV_per_atom": 0, "magnetic_order": "none"}, "notes_on_the_results": {"notes": ["The same calculation in plain r²SCAN gives a mean of 23.78 eV. Part of that difference is the core's own, and alike in all of the element's crystals."]}, "run_times": {"this_property": ["HSE06 single point (32 atoms, 24 k-points): 64 s on 16 vCPUs (AMD EPYC).", "r²SCAN DFPT permittivity and Born charges with their ground state (32 atoms, 32 k-points, 32-point k-mesh for the field's response in a reduced basis): 1.9 min on 16 vCPUs (AMD EPYC).", "pydefect, image-charge correction: 2 s on 4 vCPUs (AMD EPYC).", "HSE06 ΔSCF core-level binding energy from a ground state and a spin-polarised core-hole run, 2 runs (96 atoms, 2×2×2 k-mesh): 25 to 28 min each on 32 vCPUs.", "r²SCAN single point (32 atoms, 24 k-points): 20 s on 4 vCPUs (Intel Xeon).", "r²SCAN ΔSCF core-level binding energy from a ground state and a spin-polarised core-hole run, 2 runs (96 atoms, 2×2×2 k-mesh): 74 to 82 s each on 16 vCPUs (AMD EPYC).", "Together these used 30 vCPU-hours."]}}